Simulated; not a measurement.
{"formula": "Al2GeTe4", "space_group": "I-4", "property": "second-order optical susceptibility", "method": {"name": "r²SCAN perturbation theory to third order, for the electrons at low frequency with the ions held, on the structure from r²SCAN+rVV10", "program": "The DFT code for the response for the crystal's structure, with our own scripts for the figures over directions", "known_error": "In our tests on CdTe, ZnGeP₂, GaAs and ZnO, whose gaps in r²SCAN are under 1.5 eV, the largest entries were 1.2, 1.2, 1.35 and 3.2 times those measured with infrared light (ZnO's by Zu et al., arXiv:2304.14532), and a smaller entry was far rougher."}, "notes": ["The response has local fields but no excitons, and keeps r²SCAN's own gap, which is about 0.6 eV on its k-mesh, though a mesh can miss the band edges.", "d is half of χ⁽²⁾, in Voigt's notation with x, y and z along a, b and c. Symmetry, and Kleinman's at low frequency, gives the entries that aren't listed, and all change sign in the inverted crystal.", "A powder's d is Kurtz and Perry's root mean square over orientations, which ignores phase matching. The largest d is a size, without its sign.", "The values leave out spin–orbit coupling.", "The remaining notes are on the crystal's structure and ground state.", "Without spin–orbit coupling, a narrow gap in r²SCAN+rVV10 of a compound of Sb, Te, Hg or Tl can be too wide as well as too narrow."], "caution": "The crystal's structure or ground state is in some doubt; see the notes after the results.", "values": {"powder_d_pm_per_V": 15.5, "largest_d_with_pump_and_harmonic_polarised_alike_pm_per_V": 21.2, "light_polarised_for_that_d": "at θ = 55° from z and φ = −7° from x", "d_pm_per_V": {"d31": 17.9, "d14": -4.29}, "refractive_indices_for_light_polarised": {"across c": 3.15, "along c": 2.838}, "miller_ratio_pm_per_V": 0.027}, "structure": {"cell": {"a": 6.385, "c": 11.414}, "sites": [["Al", "2a", 0, 0, 0], ["Al", "2c", 0, 0.5, 0.25], ["Ge", "2b", 0, 0, 0.5], ["Te", "8g", 0.2257, 0.2365, 0.8604]], "relaxed_in": "r²SCAN+rVV10", "starting_structure": "a calculated one from the Open Quantum Materials Database"}, "ground_state": {"method": "r²SCAN+rVV10", "program": "dft", "energy_above_hull_meV_per_atom": 98, "magnetic_order": "none"}, "notes_on_the_results": {"notes": ["Miller's ratio is the powder's d over the cube of the mean linear susceptibility. The run bounds its own numerical error at 0.01 pm/V in an entry of d, which leaves out the errors of the cutoff and the PAW data.", "The structure was relaxed with older ones.", "The remaining notes are on the crystal's structure and ground state.", "In a separate calculation of its elastic constants at 0 K, a strain lowered the structure's energy, so it came out mechanically unstable. These values are for it undistorted."]}, "run_times": {"this_property": ["r²SCAN DFPT Raman tensors and χ⁽²⁾ with their ground state (7 atoms, 4×4×4 k-mesh, further k-points of its own for the field's response): 3.8 min on 16 vCPUs (Intel Xeon)."]}}